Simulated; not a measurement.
{"formula": "BiSc6Se2S3", "space_group": "C2/m", "property": "plasma frequency and Fermi velocity", "method": {"name": "r²SCAN", "program": "The DFT code and BoltzTraP2 26.3.1", "known_error": "In our tests on 28 metals, its plasma frequencies missed the measured ones by 13% in the median and were mostly too high, most of all in the magnets Fe and FeSn, at 1.7 and 2.6 times the measured."}, "notes": ["BoltzTraP2 interpolated the bands from 614 irreducible k-points. The sums over the Fermi surface are at 300 K, without spin–orbit coupling. The plasma frequency is Drude's, unscreened. All electrons are taken to have one mean free path λ, which isn't calculated. Correlations that make electrons heavier are left out."], "structure": {"cell": {"a": 16.826, "b": 3.802, "c": 7.757, "beta": 104.45}, "sites": [["Bi", "2a", 0, 0, 0], ["Sc", "4i", 0.1615, 0, 0.596], ["Sc", "4i", 0.1773, 0, 0.0663], ["Sc", "4i", 0.4936, 0, 0.2775], ["Se", "4i", 0.3318, 0, 0.6663], ["S", "2c", 0, 0, 0.5], ["S", "4i", 0.3341, 0, 0.1719]], "relaxed_in": "r²SCAN", "starting_structure": "a calculated one from the Alexandria database"}, "values": {"plasma_frequency_eV": 3.09, "rms_fermi_velocity_1e5_m_per_s": 4.3, "resistivity_times_mean_free_path_1e-16_ohm_m2": 24.0, "lowest_plasma_frequency_eV": 2.27, "highest_plasma_frequency_eV": 3.59, "resistivity_times_mean_free_path_along_best_axis_1e-16_ohm_m2": 19.1, "resistivity_times_mean_free_path_along_worst_axis_1e-16_ohm_m2": 41.3}, "ground_state": {"method": "r²SCAN", "program": "dft", "energy_above_hull_meV_per_atom": 77, "magnetic_order": "none"}, "notes_on_the_results": {"notes": ["The plasma frequency is 3.59 eV at 22° from [101], 3.25 along b and 2.27 at 20° from [10−1], with a root mean square of 3.09. On their own k-mesh, these sums have 0.39 states per eV and atom at the Fermi level.", "The resistivity times λ is 19.1 × 10⁻¹⁶ Ω m² at 24° from [101], 20.7 along b and 41.3 at 18° from [10−1], with a harmonic mean of 24.0."]}, "run_times": {"this_property": ["r²SCAN single point with band energies, 5 runs (12 atoms, 200 k-points): from 14 s (bands at 86 k-points) to 27 s (bands at 614 k-points) on 16 vCPUs (AMD EPYC), summing to 98 s.", "BoltzTraP2, band interpolation and Boltzmann transport, 3 runs (12 atoms, 7 bands): from 4 s (86 irreducible k-points) to 7 s (614 irreducible k-points) on 4 vCPUs (AMD EPYC), summing to 15 s.", "Together these used 27 vCPU-minutes."]}}